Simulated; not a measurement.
{"formula": "Ac2FeNpO8", "space_group": "P-1", "property": "relaxed structure and formation energy", "method": {"name": "r²SCAN+U (U = 2.5 eV on Fe)", "program": "dft", "known_error": "On oxides and halides with a U in our tests, it missed measured formation enthalpies by 0.03 eV per atom and volumes by 1% on average."}, "notes": ["A learned potential took the relaxation's first steps, and DFT finished it. No distortion of lower symmetry was looked for, except any that an order of spins or orbitals brings, so the crystal may be unstable against one.", "The values with spin–orbit coupling rest on a further run, with no atom moved and the spins started along c. All the others leave it out. With Pa to Cm we haven't tested the coupling's effect on the formation energy against measurement, and it can differ much between functionals and between programs.", "The hull is built from a list of measured and predicted phases of these elements, in the same method. Most of those were relaxed by a learned potential and then loosely by DFT, which in a few left the potential's cell as it was.", "The energies of the metals with a U, and of O₂, F₂ and Cl₂, each have a shift that is fitted to measured formation enthalpies.", "A label such as O1 counts that element's sites, in the structure's order.", "Our list of phases has no other structure of this formula, so none was compared.", "Actinium and neptunium have no stable isotopes, so this crystal is radioactive.", "In our tests on oxides, the gap in r²SCAN with a U missed measured ones by 0.5 eV on average, and was about as often too wide as too narrow.", "With spin–orbit coupling a gap in r²SCAN+U is usually too narrow, so it needn't be nearer the real one than the gap without.", "r²SCAN+U can choose the wrong magnetic order, or give one to a crystal that really has none."], "caution": "Some of these results are doubtful; see the notes after them.", "values": {"formation_energy_eV_per_atom": -2.938, "energy_above_hull_meV_per_atom": 112, "band_gap_eV": 0.94, "gap_is_direct": false, "least_direct_gap_eV": 1.02, "density_g_per_cm3": 7.98, "volume_Å3_per_atom": 15.18, "magnetic_order": "ferromagnetic", "kind_of_order_is_decided_in_this_method": false, "net_moment_μB_per_formula_unit": 3.0, "formation_energy_with_spin_orbit_eV_per_atom": -2.962, "band_gap_with_spin_orbit_eV": 0.84, "dimensions_of_bonding": 3, "is_polar": false, "nearest_neighbours_Å": {"Fe–O": 1.81, "Np–O": 1.88, "Ac–O": 2.44}, "neighbours": {"Fe": "4 O (2 at 1.81 and 2 at 1.90 Å) and 4 Ac (2 at 3.39 and 2 at 3.49 Å) [FeO₄ square]", "Ac": "8 O at 2.44 to 2.81 Å and 2 Fe at 3.39 and 3.49 Å", "Np": "6 O (2 at 1.88, 2 at 1.95 and 2 at 2.32 Å) [NpO₆ octahedron, uneven bonds, angles 80 to 100°]", "O1": "1 Fe at 1.90 Å, 1 Np at 2.32 Å and 2 Ac at 2.66 and 2.74 Å", "O2 and O4": "1 Np at 1.88 to 1.95 Å and 2 Ac at 2.54 to 2.81 Å", "O3": "1 Fe at 1.81 Å and 2 Ac at 2.44 and 2.45 Å"}, "shortest_distances_of_other_pairs_Å": {"Ac–Np": 3.78, "Fe–Np": 3.88, "Ac–Ac": 3.9}, "lowest_mixture_of_other_formulas": [{"formula": "AcNpO5", "space_group": "Immm", "share_of_atoms": 0.583, "formation_energy_eV_per_atom": -3.193, "structure_is_from": "Alexandria"}, {"formula": "AcFeO3", "space_group": "R-3c", "share_of_atoms": 0.417, "formation_energy_eV_per_atom": -2.849, "structure_is_by_analogy": true}], "energy_above_that_mixture_meV_per_atom": 112}, "structure": {"cell": {"a": 4.51, "b": 5.42, "c": 7.759, "alpha": 77.99, "beta": 83.21, "gamma": 80.27}, "sites": [["Fe", "1a", 0, 0, 0], ["Ac", "2i", 0.4428, 0.4256, 0.7719], ["Np", "1b", 0, 0, 0.5], ["O", "2i", 0.0118, 0.1533, 0.7563], ["O", "2i", 0.1049, 0.2878, 0.3366], ["O", "2i", 0.3029, 0.7482, 0.9581], ["O", "2i", 0.3948, 0.7871, 0.4928]], "relaxed_in": "r²SCAN+U (U = 2.5 eV on Fe)", "before_relaxation": {"source": "a calculated one from the Alexandria database", "space_group": "P-1", "cell": {"a": 4.548, "b": 5.469, "c": 7.791, "alpha": 79.14, "beta": 84.1, "gamma": 80.44}, "sites": [["Fe", "1a", 0, 0, 0], ["Ac", "2i", 0.4466, 0.4342, 0.7684], ["Np", "1b", 0, 0, 0.5], ["O", "2i", 0.0242, 0.154, 0.7543], ["O", "2i", 0.1043, 0.2867, 0.3366], ["O", "2i", 0.3052, 0.7435, 0.9629], ["O", "2i", 0.3945, 0.7862, 0.4923]]}}, "notes_on_the_results": {"notes": ["The lowest orders that were compared lie within 1 meV per magnetic atom of each other, so in this method the crystal would order only below about 10 K, if at all, unless other pairs of spins couple more strongly.", "Through its 4 O, Fe shares edges with 2 Ac, and corners with 4 Ac and 2 Np. Through its 8 O, Ac shares edges with 1 Fe, 4 Ac and 2 Np, and corners with 2 Fe and 2 Np. Through its 6 O, Np shares edges with 4 Ac, and corners with 2 Fe and 4 Ac.", "The formation energy is relative to Fe's fitted energy, fcc Ac, α-Np and O₂'s fitted energy.", "The magnetic order is undecided, since the lowest states are too close to rank with confidence.", "Occupations of the d shells' natural orbitals, out of 1 for each spin, with U = 2.5 eV on Fe: Fe, majority 1.00, 0.99 × 2, 0.95, 0.56 and minority 0.90, 0.37, 0.15, 0.12, 0.07.", "The electrons with a U may settle in several states, and this is the lowest that a search found in this cell.", "The band gap runs from the top of the valence bands at a point near k = (0.14, 0.37, 0.24) in the minority spin to the bottom of the conduction bands at the zone-boundary point k = (0.5, 0.5, 0.5) in the other. The least direct gap within one spin lies at a point near k = (0.47, −0.19, 0.33). Here k is in the reciprocal axes of the conventional cell."]}, "run_times": {"relaxation_and_ground_state": ["The learned potential PET-OMat, first guess at the structure, which DFT may not use (12 atoms): 8 s on 4 vCPUs (Intel Xeon).", "r²SCAN+U single point, 6 runs (12 atoms): from 33 s (32 k-points, spin-polarised, light settings) to 96 s (60 k-points, spin-polarised) on 4 vCPUs (Intel Xeon), summing to 6.5 min.", "r²SCAN+U single point, 23 runs (spin-polarised): from 22 s (12 atoms, 120 k-points, light settings) to 3.1 min (12 atoms, 144 k-points, light settings) on 16 vCPUs, summing to 23 min.", "r²SCAN+U search for the lowest filling of the orbitals, 2 runs (12 atoms, 18 k-points, spin-polarised, light settings): 25 to 80 s each on 4 vCPUs (Intel Xeon).", "r²SCAN+U relaxation (12 atoms, 112 k-points, spin-polarised, 10 steps): 7.2 min on 16 vCPUs (Intel Xeon).", "r²SCAN+U single point with band energies, 3 runs (12 atoms, spin-polarised): from 32 s (72 k-points, bands at 20 k-points) to 2.7 min (240 k-points, bands at 361 k-points) on 16 vCPUs (Intel Xeon), summing to 4.7 min.", "r²SCAN+U+SOC single point with band energies, 2 runs (12 atoms, 72 k-points): 68 s (bands at 20 k-points) and 7.5 min (with a search for the band edges over many further k-points) on 16 vCPUs.", "Together these used 12 vCPU-hours."]}}